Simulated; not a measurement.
{"series": "Wet etching by HF, with 3 further water molecules: Ge(SiH₃)–SiH₃, with OH or F on the centre", "what_changes": "the number of F groups on the centre", "about": "These values are gathered from the members' own records, and the series may have further members that aren't given here. A pair of members is compared in the methods that have both. The methods disagree on it if two put it in opposite orders, each by more than any stated margin, and it's otherwise too close to tell if one is within that margin. Signs are counted likewise. A percentage is null where the mean size is within the margin. Agreement between methods doesn't show that they're right.", "quantities": [{"quantity": "the free-energy barrier at 25 °C, in kJ/mol, as the largest rise from the separate reactants, their complex or an intermediate", "methods_and_checks": ["Each cluster is a free molecule, whose name gives the bond that breaks after a dash, or as atoms 1 and 2 of its SMILES, and one step's rate isn't a film's etch rate. The functionals' values are def2-TZVPD single points by PySCF 2.15.1, in SMD water unless another continuum is named, on B3LYP-D4's structures, which a learned potential proposed, and with B3LYP-D4's vibrations. Any CCSD(T) is Psi4 1.11's DLPNO, with MP2's correction to the basis limit and ωB97M-V's solvation. The separate reactants are the cluster alone, and the etchant with its waters, each at 1 mol/L but for water, which is pure. Every method's barrier is along the path whose top is the lowest found by ωB97M-V, though it may start from a minimum beside that path, and every method's highest free energy is on that same path, which needn't be the lowest by the other methods. These calculations missed their check against measurements. ωB97M-V's barriers are 13 kJ/mol (17%) off on average for molecules in water, and order 49 of 53 clearly different pairs rightly, but its differences are about as far off as the measured ones are large. Against films' etch rates it's 27 kJ/mol (30%) off for Si, Ge and their compounds, and 44 (54%) too low for metals' oxides. It orders only 24 of 35 clear pairs of films rightly, and wrongly makes nitride faster than silica in dilute HF, and Ge slower than Si in H₂O₂."], "members": [{"member": "Ge(SiH₃)(OH)₂–SiH₃", "note": "Associative.", "ωB97M-V": 148.5, "PBE0-D3(BJ)": 145.5, "r²SCAN-D4": 142.8, "LC-ωPBE-D3(BJ)": 162.8, "CCSD(T)": 163.9, "ωB97M-V in C-PCM": 153.8}, {"member": "Ge(SiH₃)(OH)F–SiH₃", "note": "Associative.", "ωB97M-V": 158.1, "PBE0-D3(BJ)": 155.3, "r²SCAN-D4": 151.7, "LC-ωPBE-D3(BJ)": 171.7, "ωB97M-V in C-PCM": 173.9}, {"member": "Ge(SiH₃)F₂–SiH₃", "note": "Direct.", "ωB97M-V": 161.0, "PBE0-D3(BJ)": 164.2, "r²SCAN-D4": 151.1, "LC-ωPBE-D3(BJ)": 173.2, "ωB97M-V in C-PCM": 168.4}], "agreement": {"margin": 4.0, "all methods": {"on_each_member's_sign": {"agree": 3, "disagree": 0}, "on_each_pair's_order": {"agree": 2, "disagree": 1}}, "PBE0-D3(BJ) against ωB97M-V": {"on_each_member's_sign": {"agree": 3, "disagree": 0}, "on_each_pair's_order": {"agree": 2, "disagree": 0, "too_close_to_tell": 1}, "mean_difference": -0.867, "mean_absolute_difference_as_percent_of_the_mean_size": 1.9, "mean_absolute_difference_in_changes_between_members_as_percent_of_their_mean_size": 49.6}, "r²SCAN-D4 against ωB97M-V": {"on_each_member's_sign": {"agree": 3, "disagree": 0}, "on_each_pair's_order": {"agree": 2, "disagree": 0, "too_close_to_tell": 1}, "mean_difference": -7.33, "mean_absolute_difference_as_percent_of_the_mean_size": 4.7, "mean_absolute_difference_in_changes_between_members_as_percent_of_their_mean_size": 33.6}, "LC-ωPBE-D3(BJ) against ωB97M-V": {"on_each_member's_sign": {"agree": 3, "disagree": 0}, "on_each_pair's_order": {"agree": 2, "disagree": 0, "too_close_to_tell": 1}, "mean_difference": 13.4, "mean_absolute_difference_as_percent_of_the_mean_size": 8.6, "mean_absolute_difference_in_changes_between_members_as_percent_of_their_mean_size": 16.8}, "ωB97M-V in C-PCM against ωB97M-V": {"on_each_member's_sign": {"agree": 3, "disagree": 0}, "on_each_pair's_order": {"agree": 2, "disagree": 0, "too_close_to_tell": 1}, "mean_difference": 9.5, "mean_absolute_difference_as_percent_of_the_mean_size": 6.1, "mean_absolute_difference_in_changes_between_members_as_percent_of_their_mean_size": 84.0}}}, {"quantity": "the path's highest free energy above the separate reactants at 25 °C, in kJ/mol", "methods_and_checks": ["Each cluster is a free molecule, whose name gives the bond that breaks after a dash, or as atoms 1 and 2 of its SMILES, and one step's rate isn't a film's etch rate. The functionals' values are def2-TZVPD single points by PySCF 2.15.1, in SMD water unless another continuum is named, on B3LYP-D4's structures, which a learned potential proposed, and with B3LYP-D4's vibrations. Any CCSD(T) is Psi4 1.11's DLPNO, with MP2's correction to the basis limit and ωB97M-V's solvation. The separate reactants are the cluster alone, and the etchant with its waters, each at 1 mol/L but for water, which is pure. Every method's barrier is along the path whose top is the lowest found by ωB97M-V, though it may start from a minimum beside that path, and every method's highest free energy is on that same path, which needn't be the lowest by the other methods. These calculations missed their check against measurements. ωB97M-V's barriers are 13 kJ/mol (17%) off on average for molecules in water, and order 49 of 53 clearly different pairs rightly, but its differences are about as far off as the measured ones are large. Against films' etch rates it's 27 kJ/mol (30%) off for Si, Ge and their compounds, and 44 (54%) too low for metals' oxides. It orders only 24 of 35 clear pairs of films rightly, and wrongly makes nitride faster than silica in dilute HF, and Ge slower than Si in H₂O₂."], "members": [{"member": "Ge(SiH₃)(OH)₂–SiH₃", "ωB97M-V": 148.5, "PBE0-D3(BJ)": 145.5, "r²SCAN-D4": 142.8, "LC-ωPBE-D3(BJ)": 162.8, "CCSD(T)": 163.9, "ωB97M-V in C-PCM": 153.8}, {"member": "Ge(SiH₃)(OH)F–SiH₃", "ωB97M-V": 158.1, "PBE0-D3(BJ)": 155.3, "r²SCAN-D4": 151.7, "LC-ωPBE-D3(BJ)": 171.7, "ωB97M-V in C-PCM": 173.9}, {"member": "Ge(SiH₃)F₂–SiH₃", "ωB97M-V": 161.0, "PBE0-D3(BJ)": 164.2, "r²SCAN-D4": 151.1, "LC-ωPBE-D3(BJ)": 173.2, "ωB97M-V in C-PCM": 168.4}], "agreement": {"margin": 4.0, "all methods": {"on_each_member's_sign": {"agree": 3, "disagree": 0}, "on_each_pair's_order": {"agree": 2, "disagree": 1}}, "PBE0-D3(BJ) against ωB97M-V": {"on_each_member's_sign": {"agree": 3, "disagree": 0}, "on_each_pair's_order": {"agree": 2, "disagree": 0, "too_close_to_tell": 1}, "mean_difference": -0.867, "mean_absolute_difference_as_percent_of_the_mean_size": 1.9, "mean_absolute_difference_in_changes_between_members_as_percent_of_their_mean_size": 49.6}, "r²SCAN-D4 against ωB97M-V": {"on_each_member's_sign": {"agree": 3, "disagree": 0}, "on_each_pair's_order": {"agree": 2, "disagree": 0, "too_close_to_tell": 1}, "mean_difference": -7.33, "mean_absolute_difference_as_percent_of_the_mean_size": 4.7, "mean_absolute_difference_in_changes_between_members_as_percent_of_their_mean_size": 33.6}, "LC-ωPBE-D3(BJ) against ωB97M-V": {"on_each_member's_sign": {"agree": 3, "disagree": 0}, "on_each_pair's_order": {"agree": 2, "disagree": 0, "too_close_to_tell": 1}, "mean_difference": 13.4, "mean_absolute_difference_as_percent_of_the_mean_size": 8.6, "mean_absolute_difference_in_changes_between_members_as_percent_of_their_mean_size": 16.8}, "ωB97M-V in C-PCM against ωB97M-V": {"on_each_member's_sign": {"agree": 3, "disagree": 0}, "on_each_pair's_order": {"agree": 2, "disagree": 0, "too_close_to_tell": 1}, "mean_difference": 9.5, "mean_absolute_difference_as_percent_of_the_mean_size": 6.1, "mean_absolute_difference_in_changes_between_members_as_percent_of_their_mean_size": 84.0}}}, {"quantity": "the free energy of the whole reaction with the neutral reagent, between separate molecules with no explicit water at 25 °C, in kJ/mol", "methods_and_checks": ["Each cluster is a free molecule, whose name gives the bond that breaks after a dash, or as atoms 1 and 2 of its SMILES, and one step's rate isn't a film's etch rate. The functionals' values are def2-TZVPD single points by PySCF 2.15.1, in SMD water unless another continuum is named, on B3LYP-D4's structures, which a learned potential proposed, and with B3LYP-D4's vibrations. Any CCSD(T) is Psi4 1.11's DLPNO, with MP2's correction to the basis limit and ωB97M-V's solvation. The separate reactants are the cluster alone, and the etchant with its waters, each at 1 mol/L but for water, which is pure.", "Against eight measured equilibria, ωB97M-V's net reactions are 28 kJ/mol (109%) too favourable for the four in which HF replaces a borate's OH, and 6 (47%) off on average for the rest.", "Against the NBS tables (Wagman et al., J. Phys. Chem. Ref. Data 11, Suppl. 2, 1982), ωB97M-V in SMD hydrates a lone HF 14 kJ/mol (43%) too weakly, and a water 4 kJ/mol (16%) too strongly, which by itself makes the side with HF too high."], "members": [{"member": "Ge(SiH₃)(OH)₂–SiH₃", "ωB97M-V": -73.9, "PBE0-D3(BJ)": -56.6, "r²SCAN-D4": -72.8, "LC-ωPBE-D3(BJ)": -64.5, "CCSD(T)": -65.0, "ωB97M-V in C-PCM": -73.4}, {"member": "Ge(SiH₃)(OH)F–SiH₃", "ωB97M-V": -68.2, "PBE0-D3(BJ)": -51.1, "r²SCAN-D4": -66.9, "LC-ωPBE-D3(BJ)": -58.8, "CCSD(T)": -59.9, "ωB97M-V in C-PCM": -67.2}, {"member": "Ge(SiH₃)F₂–SiH₃", "ωB97M-V": -58.6, "PBE0-D3(BJ)": -41.5, "r²SCAN-D4": -57.0, "LC-ωPBE-D3(BJ)": -49.4, "CCSD(T)": -50.5, "ωB97M-V in C-PCM": -57.6}], "agreement": {"margin": 4.0, "all methods": {"on_each_member's_sign": {"agree": 3, "disagree": 0}, "on_each_pair's_order": {"agree": 3, "disagree": 0}}, "PBE0-D3(BJ) against ωB97M-V": {"on_each_member's_sign": {"agree": 3, "disagree": 0}, "on_each_pair's_order": {"agree": 3, "disagree": 0}, "mean_difference": 17.2, "mean_absolute_difference_as_percent_of_the_mean_size": 25.7, "mean_absolute_difference_in_changes_between_members_as_percent_of_their_mean_size": 1.3}, "r²SCAN-D4 against ωB97M-V": {"on_each_member's_sign": {"agree": 3, "disagree": 0}, "on_each_pair's_order": {"agree": 3, "disagree": 0}, "mean_difference": 1.33, "mean_absolute_difference_as_percent_of_the_mean_size": 2.0, "mean_absolute_difference_in_changes_between_members_as_percent_of_their_mean_size": 3.3}, "LC-ωPBE-D3(BJ) against ωB97M-V": {"on_each_member's_sign": {"agree": 3, "disagree": 0}, "on_each_pair's_order": {"agree": 3, "disagree": 0}, "mean_difference": 9.33, "mean_absolute_difference_as_percent_of_the_mean_size": 14.0, "mean_absolute_difference_in_changes_between_members_as_percent_of_their_mean_size": 1.3}, "CCSD(T) against ωB97M-V": {"on_each_member's_sign": {"agree": 3, "disagree": 0}, "on_each_pair's_order": {"agree": 3, "disagree": 0}, "mean_difference": 8.43, "mean_absolute_difference_as_percent_of_the_mean_size": 12.6, "mean_absolute_difference_in_changes_between_members_as_percent_of_their_mean_size": 5.2}, "ωB97M-V in C-PCM against ωB97M-V": {"on_each_member's_sign": {"agree": 3, "disagree": 0}, "on_each_pair's_order": {"agree": 3, "disagree": 0}, "mean_difference": 0.833, "mean_absolute_difference_as_percent_of_the_mean_size": 1.2, "mean_absolute_difference_in_changes_between_members_as_percent_of_their_mean_size": 3.3}}}]}